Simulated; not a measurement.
{"material": "amorphous SiO₂/largely crystalline HfO₂ with an oxide layer of 50% Mg and 50% U", "family": "dipole layers between amorphous silica and largely crystalline hafnia", "design": {"dopant": "U", "codopant": "Mg", "share": 50}, "added_cations_1e14_per_cm2": {"Mg": 3.63, "U": 3.63}, "method": "Learned potentials made this structure. NEP89 quenched the two films, and PET-MAD relaxed them, and then, with every mass set to 25 u, melted the middle of the stack at 5000 K, held it at 3200 K for 4.5 ps, cooled it to 1400 K in 9 ps and then to 100 K, and relaxed it. r²SCAN at 500 eV (PAW, Γ point, dipole correction) then relaxed it for up to 12 steps, towards 0.12 eV/Å. Atoms tagged 0 stayed where the potentials put them, and those tagged 2 moved as one body. The undoped stacks' and crystalline oxides' values were calculated beforehand in the DFT code, with the same PAW files. A threshold shift is the vacuum step of a blank, which is the same stack with a layer of HfO₂, less this stack's.", "check_against_measurements": "This method missed its check: for six elements, differences between mean shifts were 0.32 V off, where 0.25 was allowed and predicting no change gives 0.44. That supports a large change's direction, and not its size. The other quantities are unchecked. No measured shift was compared for U.", "limits": "There is no silicon channel, gate metal or fixed charge, and the layer was put at the interface by hand. The potentials have no explicit long-range electrostatics. PET-MAD's energies favour large dipoles more than r²SCAN's do, so it probably exaggerates differences between layers. The slab's free faces can set its gap. The melt's height is fixed by an assumed volume for each oxide, which the added thickness mostly repeats.", "note": "This is one small glass. Its step scatters from glass to glass by 0.6 to 1.2 V, depending on the layer, so only the mean of many is a prediction. A state's shares are as the DFT code divides it among the atoms, and another division would give other shares.", "zero_of_the_shifts": "The blank only adds HfO₂ to HfO₂, which should shift nothing, yet its vacuum step lies 0.26 ± 0.05 V from that of the stack with no layer, for an unknown cause. So the zero of these shifts is unsure by about that much, and those from the blank were mostly more negative than the measured ones.", "threshold_shift_of_all_cells_V": {"mean": -0.366, "standard_error": 0.068, "cells": 126, "mean_from_the_stack_with_no_layer": -0.092}, "r2SCAN": {"vacuum_step_hafnia_less_silica_eV": -1.444, "slab_gap_eV": 1.457, "highest_filled_state_shares": {"O": 0.94, "Si": 0.04, "Hf": 0.0, "Mg": 0.02, "U": 0.0}, "lowest_empty_state_shares": {"O": 0.1, "Si": 0.0, "Hf": 0.0, "Mg": 0.0, "U": 0.89}, "threshold_shift_V": -0.144, "largest_force_left_eV_per_angstrom": 0.119, "dopants": {"Mg": {"effective_coordination_number": 3.89, "oxygen_bond_angstrom": 2.01, "share_of_its_oxygens_on_Si": 0.47, "share_of_its_oxygens_on_Hf": 0.47}, "U": {"effective_coordination_number": 5.17, "oxygen_bond_angstrom": 2.056, "share_of_its_oxygens_on_Si": 0.45, "share_of_its_oxygens_on_Hf": 0.3}}, "Si_O_Si_bridges": 39, "oxygens_on_one_Si": 18, "O_O_bonds": 0}, "structure_from_the_learned_potentials": {"cell_angstrom": [10.5, 10.5, 29.0], "elements": "O Si O O Si O O O O O O O Si Si O O Si Si O O Si O O O O O O Si Si O Si Si O Si Si Si O Si O O O Si Si O O O O O Si Si O O Si Si O O O O O O Si O O O O Si O O O O Si O O O O Hf O O Hf O O O O O O O Hf O O O O O O Hf O O O O Hf O O O Hf Hf O O Hf Hf O O O O O O O O Hf O Hf O Hf Hf O Hf O Hf O Hf O Hf Hf O Hf O O Hf O Hf Hf O O Hf O Hf O O O O O O O Mg O U O U O O O O O O Mg U O U Mg Mg", "tags": "111010100010011100000100100111111011000101011111000100100001010010110010122222112211112221212122112212111122211111121222122221212111212122211211111111111111111111111111", "positions_angstrom": [[2.51, 5.548, 9.964], [1.575, 6.552, 10.819], [10.404, 1.086, 10.541], [10.174, 3.996, 5.058], [1.325, 5.191, 15.095], [6.128, 1.006, 5.536], [5.458, 1.229, 9.961], [4.032, 7.667, 8.159], [0.287, 7.834, 7.374], [8.171, 8.088, 7.723], [1.183, 9.548, 12.384], [9.475, 1.37, 5.449], [5.433, 10.312, 6.43], [3.704, 4.614, 9.381], [9.796, 8.933, 9.713], [3.715, 8.574, 13.476], [9.619, 8.668, 8.124], [2.504, 10.096, 6.692], [2.319, 4.42, 5.436], [2.261, 8.677, 5.89], [0.765, 8.012, 5.83], [6.89, 7.164, 9.73], [1.303, 0.606, 6.319], [10.314, 9.224, 5.219], [8.299, 9.766, 12.542], [5.412, 8.695, 6.113], [7.575, 3.194, 5.36], [3.676, 3.421, 14.318], [4.626, 0.218, 10.871], [5.109, 5.288, 9.915], [7.886, 6.617, 16.974], [10.431, 2.692, 10.728], [10.293, 3.764, 9.493], [4.936, 7.294, 6.855], [6.137, 6.212, 10.808], [2.939, 2.603, 11.413], [6.409, 2.52, 7.662], [6.594, 1.3, 8.723], [6.242, 6.45, 7.302], [3.602, 3.174, 10.062], [8.523, 5.543, 8.282], [5.145, 8.519, 12.737], [10.264, 0.127, 6.103], [7.963, 1.188, 9.445], [9.361, 3.288, 11.821], [3.269, 0.99, 11.374], [6.774, 5.549, 16.443], [7.666, 10.176, 15.783], [9.132, 2.937, 5.766], [0.816, 5.0, 5.69], [6.099, 10.469, 7.913], [1.914, 7.995, 9.96], [6.217, 2.586, 6.037], [9.75, 4.507, 8.156], [1.387, 2.957, 11.4], [9.269, 3.171, 7.371], [0.504, 5.069, 7.288], [4.152, 6.164, 5.979], [0.719, 6.55, 5.126], [4.14, 9.337, 10.166], [3.755, 4.588, 6.209], [6.096, 8.487, 14.08], [2.544, 9.824, 8.284], [3.454, 4.271, 7.773], [0.042, 6.029, 10.934], [7.463, 6.754, 8.295], [2.861, 4.721, 14.884], [0.621, 4.656, 16.433], [3.888, 0.28, 6.289], [4.923, 3.544, 5.711], [3.192, 8.603, 9.135], [9.679, 10.195, 7.566], [7.188, 7.848, 17.843], [2.817, 2.418, 21.922], [0.091, 2.409, 22.117], [4.221, 7.659, 22.412], [2.849, 0.66, 23.873], [8.101, 0.661, 23.873], [2.552, 0.846, 16.471], [4.04, 7.593, 20.339], [0.085, 5.906, 22.121], [8.095, 4.16, 23.888], [1.66, 8.059, 19.677], [6.296, 5.402, 19.218], [6.107, 2.643, 19.554], [1.465, 6.889, 15.13], [9.468, 4.156, 22.412], [2.845, 4.158, 23.882], [0.41, 0.654, 23.932], [8.284, 2.223, 15.345], [2.809, 5.903, 21.925], [4.867, 9.276, 18.575], [8.058, 5.904, 21.927], [5.022, 4.058, 18.542], [8.068, 2.42, 21.927], [0.092, 9.404, 22.113], [4.574, 0.297, 16.481], [10.05, 9.618, 14.805], [1.559, 2.408, 23.504], [8.098, 7.657, 23.878], [9.47, 8.069, 20.173], [5.657, 7.664, 23.942], [2.548, 6.095, 19.806], [10.264, 4.217, 18.199], [9.556, 9.757, 17.979], [9.028, 4.05, 20.164], [4.221, 4.16, 22.412], [6.81, 2.412, 23.509], [5.338, 9.408, 22.12], [6.718, 7.789, 20.329], [9.213, 0.489, 20.298], [2.113, 10.17, 18.173], [5.887, 2.895, 17.077], [4.188, 0.741, 20.188], [0.869, 5.428, 19.294], [0.407, 7.657, 23.937], [6.894, 3.747, 15.512], [5.661, 0.66, 23.934], [9.473, 7.655, 22.409], [5.654, 4.16, 23.941], [0.342, 9.613, 19.516], [4.227, 0.662, 22.408], [2.846, 7.657, 23.879], [6.805, 5.909, 23.512], [5.342, 2.413, 22.119], [8.067, 2.238, 19.734], [5.334, 5.912, 22.126], [3.213, 9.463, 19.76], [2.816, 9.407, 21.924], [5.288, 0.944, 18.239], [5.476, 7.27, 18.874], [0.449, 4.869, 13.765], [1.558, 9.404, 23.504], [8.869, 5.833, 17.995], [8.068, 9.407, 21.925], [2.463, 2.173, 19.85], [0.404, 4.156, 23.938], [9.478, 0.656, 22.407], [6.808, 9.409, 23.506], [8.869, 2.59, 17.941], [5.267, 3.647, 14.497], [1.554, 5.904, 23.508], [3.912, 5.937, 18.274], [7.897, 9.192, 19.632], [8.184, 4.743, 14.094], [5.447, 10.009, 12.093], [2.382, 9.726, 15.302], [9.589, 7.329, 13.206], [7.169, 0.432, 18.738], [1.974, 6.911, 12.337], [3.558, 3.297, 12.706], [0.898, 9.889, 10.431], [3.568, 2.234, 18.113], [9.28, 5.244, 12.557], [1.542, 0.44, 20.426], [1.451, 8.375, 13.805], [0.491, 1.362, 16.487], [8.529, 7.396, 15.694], [3.035, 2.149, 15.054], [0.907, 2.774, 18.957], [5.326, 7.227, 11.791], [7.349, 5.49, 11.592], [4.407, 9.42, 15.135], [8.314, 8.744, 14.163], [3.615, 4.102, 20.158], [9.157, 0.761, 16.426], [8.089, 5.859, 19.924], [8.738, 10.467, 10.632]]}, "structure_after_r2SCAN": {"cell_angstrom": [10.5, 10.5, 29.0], "elements": "O Si O O Si O O O O O O O Si Si O O Si Si O O Si O O O O O O Si Si O Si Si O Si Si Si O Si O O O Si Si O O O O O Si Si O O Si Si O O O O O O Si O O O O Si O O O O Si O O O O Hf O O Hf O O O O O O O Hf O O O O O O Hf O O O O Hf O O O Hf Hf O O Hf Hf O O O O O O O O Hf O Hf O Hf Hf O Hf O Hf O Hf O Hf Hf O Hf O O Hf O Hf Hf O O Hf O Hf O O O O O O O Mg O U O U O O O O O O Mg U O U Mg Mg", "tags": "111010100010011100000100100111111011000101011111000100100001010010110010122222112211112221212122112212111122211111121222122221212111212122211211111111111111111111111111", "positions_angstrom": [[2.614, 5.558, 10.022], [1.652, 6.592, 10.796], [10.453, 1.092, 10.494], [10.174, 3.996, 5.058], [1.515, 5.367, 14.926], [6.128, 1.006, 5.536], [5.475, 1.233, 9.958], [4.032, 7.667, 8.159], [0.287, 7.834, 7.374], [8.171, 8.088, 7.723], [1.366, 9.691, 12.297], [9.475, 1.37, 5.449], [5.433, 10.312, 6.43], [3.74, 4.585, 9.368], [9.807, 8.933, 9.713], [3.885, 8.567, 13.446], [9.619, 8.668, 8.124], [2.504, 10.096, 6.692], [2.319, 4.42, 5.436], [2.261, 8.677, 5.89], [0.765, 8.012, 5.83], [6.911, 7.143, 9.742], [1.303, 0.606, 6.319], [10.314, 9.224, 5.219], [8.399, 9.828, 12.511], [5.412, 8.695, 6.113], [7.575, 3.194, 5.36], [3.879, 3.628, 14.199], [4.694, 0.205, 10.884], [5.167, 5.22, 9.884], [8.269, 6.592, 16.849], [10.514, 2.688, 10.714], [10.327, 3.766, 9.491], [4.936, 7.294, 6.855], [6.19, 6.131, 10.783], [3.033, 2.603, 11.407], [6.409, 2.52, 7.662], [6.594, 1.3, 8.723], [6.242, 6.45, 7.302], [3.606, 3.126, 10.001], [8.523, 5.543, 8.282], [5.303, 8.465, 12.687], [10.264, 0.127, 6.103], [7.972, 1.194, 9.428], [9.471, 3.29, 11.837], [3.41, 1.01, 11.49], [7.106, 5.526, 16.392], [7.924, 10.168, 15.66], [9.132, 2.937, 5.766], [0.816, 5.0, 5.69], [6.099, 10.469, 7.913], [1.928, 7.999, 9.911], [6.217, 2.586, 6.037], [9.75, 4.507, 8.156], [1.468, 2.914, 11.413], [9.269, 3.171, 7.371], [0.504, 5.069, 7.288], [4.152, 6.164, 5.979], [0.719, 6.55, 5.126], [4.132, 9.351, 10.182], [3.755, 4.588, 6.209], [6.271, 8.457, 14.017], [2.544, 9.824, 8.284], [3.454, 4.271, 7.773], [0.128, 6.047, 10.835], [7.463, 6.754, 8.295], [3.06, 4.964, 14.643], [0.925, 4.71, 16.26], [3.888, 0.28, 6.289], [4.923, 3.544, 5.711], [3.215, 8.618, 9.125], [9.679, 10.195, 7.566], [7.614, 7.853, 17.693], [3.266, 2.452, 21.754], [0.54, 2.443, 21.948], [4.67, 7.693, 22.244], [3.298, 0.695, 23.705], [8.55, 0.695, 23.705], [2.861, 1.042, 16.406], [4.475, 7.642, 20.169], [0.534, 5.94, 21.953], [8.544, 4.194, 23.72], [2.084, 8.084, 19.502], [6.715, 5.445, 19.119], [6.541, 2.678, 19.395], [1.586, 7.05, 15.068], [9.917, 4.19, 22.244], [3.294, 4.192, 23.714], [0.86, 0.688, 23.764], [8.528, 2.232, 15.183], [3.258, 5.938, 21.757], [5.275, 9.314, 18.371], [8.508, 5.938, 21.758], [5.463, 4.112, 18.41], [8.517, 2.454, 21.758], [0.541, 9.438, 21.945], [4.85, 0.39, 16.317], [10.27, 9.665, 14.658], [2.008, 2.443, 23.336], [8.547, 7.691, 23.709], [9.901, 8.127, 19.968], [6.106, 7.698, 23.774], [2.98, 6.144, 19.644], [10.695, 4.21, 18.05], [9.95, 9.869, 17.767], [9.481, 4.055, 19.979], [4.67, 4.194, 22.244], [7.259, 2.446, 23.341], [5.787, 9.443, 21.952], [7.134, 7.836, 20.18], [9.654, 0.526, 20.124], [2.486, 10.189, 17.989], [6.263, 2.873, 16.93], [4.6, 0.78, 20.002], [1.34, 5.357, 19.165], [0.856, 7.691, 23.769], [7.14, 3.779, 15.356], [6.11, 0.694, 23.766], [9.922, 7.689, 22.241], [6.103, 4.194, 23.773], [0.769, 9.671, 19.296], [4.676, 0.696, 22.24], [3.295, 7.691, 23.711], [7.254, 5.943, 23.344], [5.791, 2.447, 21.951], [8.483, 2.254, 19.588], [5.784, 5.946, 21.958], [3.629, 9.492, 19.588], [3.265, 9.442, 21.756], [5.694, 0.976, 18.058], [5.9, 7.309, 18.712], [0.572, 5.027, 13.644], [2.007, 9.438, 23.336], [9.281, 5.826, 17.844], [8.517, 9.441, 21.757], [2.888, 2.222, 19.7], [0.853, 4.19, 23.77], [9.927, 0.69, 22.239], [7.257, 9.443, 23.338], [9.275, 2.586, 17.77], [5.47, 3.849, 14.398], [2.003, 5.938, 23.34], [4.35, 5.978, 18.114], [8.314, 9.229, 19.502], [8.353, 4.831, 14.004], [5.592, 9.945, 12.02], [2.622, 9.911, 15.146], [9.538, 7.358, 12.965], [7.585, 0.47, 18.575], [2.003, 7.057, 12.304], [3.716, 3.404, 12.607], [0.924, 9.894, 10.345], [3.98, 2.258, 17.97], [9.386, 5.282, 12.424], [1.982, 0.463, 20.247], [1.676, 8.58, 13.761], [0.784, 1.399, 16.166], [8.868, 7.328, 15.53], [3.282, 2.396, 15.032], [1.389, 2.701, 18.608], [5.395, 7.138, 11.791], [7.399, 5.382, 11.531], [4.653, 9.468, 15.064], [8.488, 8.764, 14.094], [4.057, 4.132, 19.99], [9.447, 0.832, 16.28], [8.519, 5.881, 19.768], [8.777, 10.495, 10.601]]}, "run_times": ["melt and quench of 2 cells with the learned potential PET-MAD, 64 runs (168 atoms): 2,465 to 4,937 s each on 4 vCPUs (AMD EPYC, Intel Xeon).", "r²SCAN relaxation, 128 runs (168 atoms): 427 to 2,432 s each on 16 vCPUs (AMD EPYC, Intel Xeon).", "HSE06 single point, 4 runs (168 atoms): 837 to 1,033 s each on 16 vCPUs (AMD EPYC)."]}